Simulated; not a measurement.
{"material": "amorphous Si₈₃N₁₇ at 2.444 g/cm³", "family": "covalent amorphous films", "design": {"base": "Si", "second": "N", "second_percent": 17, "third": null, "third_percent": 0, "fourth": null, "fourth_percent": 0, "packing": 99}, "nominal_atomic_percent": {"N": 17.0, "Si": 83.0}, "method": "One cell of this glass, which learned potentials quenched from the melt and DFT then relaxed. One cell's values scatter about the glass's. Springs hindered gas molecules from forming while it was hot, and where there is Si they also hinder any O from bonding to C or H. The density is an input. So fast a quench leaves far more dangling bonds than a real film has, and the composition may really crystallise or unmix. VASP then calculated the cells in r²SCAN+rVV10 at one k-point, without spin. A cell counts as relaxed if no force is over 0.15 eV/Å. A learned potential proposes how the ions follow a strain or a field, and directions in which it slides are pinned. That can leave one cell's modulus a fifth too high. The moduli are Voigt's averages, an upper bound. Neighbours are counted within 0.4 Å of the sum of their covalent radii but not across four-membered rings, and their means are over the atoms other than hydrogen. The mean bond length averages each kind of bond's median, and leaves out bonds to hydrogen. The formation energy is from the elements' crystals and molecules, whose runs had their own cutoff and k-meshes, with no correction. The electrons' responses are plain r²SCAN's. The spectrum is of independent electrons on a finer mesh, with the empty bands raised by HSE06's shift. The index is at 633 nm, from ε∞ in a finite field, with that spectrum's dispersion. A defect's absorption can pull a cell's index below √ε∞.", "check_against_measurements": {"summary": "Against measurements on deposited films, at their measured densities, this method's mean error, and its root-mean-square error in a change, were: Young's modulus 15% high and 31% (9 cases, and 4 with no value); index 31% high and 76% (10 cases, and 7 with no value); dielectric constant κ 4% low and 23% (13 cases, and 1 with no value). Over amorphous materials of all sorts, they were 1% high and 2% for 50 bond lengths, and 1% high and 13% for 53 coordination numbers. The index did no better than predicting no change. No formation energy or thermal conductivity was compared.", "properties": {"Young's modulus": {"bar": "missed, with an error in a change of 31%, against a bar of 22% and 143% for predicting no change", "least_change_taken_as_resolved": "37%"}, "dielectric constant κ": {"bar": "missed, with an error in a change of 23%, against a bar of 15% and 40% for predicting no change", "least_change_taken_as_resolved": "27%"}, "mean bond length": {"bar": "missed, with an error in a change of 2.7% among films, against a bar of 2% and 22% for predicting no change", "least_change_taken_as_resolved": "4%"}, "mean coordination number": {"bar": "missed, with an error in a change of 13% (15% among films), against a bar of 10% and 69% for predicting no change", "least_change_taken_as_resolved": "17%"}}, "failed": {"refractive index": "an error in a change of 76%, against a bar of 3.5% and 18% for predicting no change"}}, "atoms_in_the_cell": {"N": 18, "Si": 85}, "density_g_per_cm3": 2.444, "youngs_modulus_gpa": 118.132, "mean_coordination": 3.806, "mean_bond_length_angstrom": 2.212, "formation_energy_ev_per_atom": -0.03, "pressure_gpa": -1.505, "bulk_modulus_gpa": 75.68, "shear_modulus_gpa": 47.64, "failures": [], "structure_from_the_learned_potential": {"cubic_cell_side_angstrom": 12.149, "positions_angstrom": {"N": [[7.894, 8.29, 11.955], [8.809, 12.009, 11.28], [10.159, 6.739, 11.977], [7.666, 5.62, 10.738], [5.753, 7.735, 10.262], [11.985, 5.55, 10.074], [10.382, 10.215, 9.764], [2.326, 2.576, 2.051], [2.707, 7.475, 2.999], [6.337, 10.563, 11.321], [0.025, 7.529, 1.919], [7.12, 5.165, 5.615], [6.965, 6.446, 8.062], [9.299, 6.861, 6.621], [10.14, 7.479, 9.229], [7.801, 9.377, 9.368], [8.014, 6.023, 1.398], [0.143, 8.218, 10.789]], "Si": [[8.33, 9.452, 1.073], [2.379, 5.708, 5.597], [3.433, 7.583, 4.588], [1.428, 10.551, 3.831], [8.413, 6.629, 11.986], [5.671, 7.194, 7.107], [7.809, 2.099, 7.124], [9.074, 3.819, 8.049], [11.213, 1.46, 10.982], [5.588, 2.667, 7.702], [8.508, 1.205, 5.041], [10.605, 4.602, 4.714], [11.836, 0.486, 0.963], [3.647, 3.909, 4.907], [9.663, 2.645, 3.596], [3.89, 3.026, 2.705], [1.404, 6.553, 2.374], [2.326, 2.058, 5.889], [9.859, 11.902, 9.923], [9.048, 6.455, 2.844], [5.651, 7.681, 3.583], [0.793, 3.196, 2.624], [6.63, 9.269, 6.196], [4.083, 9.973, 1.377], [4.531, 4.482, 9.137], [1.521, 9.112, 7.372], [6.896, 8.991, 10.746], [0.68, 2.318, 7.638], [5.482, 4.801, 6.209], [0.428, 10.52, 0.418], [8.301, 3.965, 10.328], [7.1, 0.029, 11.253], [4.603, 10.832, 6.385], [0.684, 5.035, 4.064], [0.789, 0.421, 4.885], [2.845, 1.48, 11.03], [2.125, 1.089, 1.131], [12.084, 0.182, 7.084], [2.485, 5.429, 7.958], [10.76, 7.019, 7.611], [2.62, 10.047, 11.728], [4.663, 4.404, 0.9], [3.031, 11.545, 9.945], [3.126, 11.673, 2.638], [9.031, 8.629, 6.634], [7.024, 10.452, 8.245], [8.293, 2.777, 1.619], [11.664, 4.236, 0.885], [11.948, 9.898, 10.42], [7.57, 0.509, 1.634], [11.118, 6.986, 10.554], [0.985, 2.512, 10.038], [4.405, 1.059, 6.194], [11.909, 9.227, 2.294], [2.531, 7.568, 8.818], [6.86, 12.072, 3.763], [11.162, 3.827, 6.981], [10.349, 9.768, 5.158], [9.808, 3.134, 11.959], [8.113, 5.679, 7.007], [4.715, 0.947, 3.803], [1.093, 10.957, 8.702], [6.263, 10.622, 0.955], [6.888, 4.741, 1.852], [9.932, 11.856, 6.227], [4.564, 3.089, 11.066], [8.5, 0.078, 8.052], [6.385, 6.186, 9.676], [2.635, 5.993, 0.327], [7.057, 9.626, 3.902], [9.333, 8.887, 3.154], [4.02, 7.662, 1.842], [9.419, 9.028, 8.939], [4.688, 8.287, 8.946], [11.595, 1.405, 3.173], [9.423, 11.549, 0.709], [6.506, 2.179, 10.118], [4.757, 10.603, 8.681], [2.794, 9.641, 5.509], [0.859, 4.61, 11.164], [7.092, 5.795, 3.991], [0.138, 5.384, 8.345], [1.873, 7.91, 11.006], [11.943, 8.279, 6.059], [10.935, 6.404, 1.389]]}}, "structure_relaxed_by_dft": {"cubic_cell_side_angstrom": 12.149, "positions_angstrom": {"N": [[7.879, 8.252, 11.978], [8.809, 11.953, 11.249], [10.14, 6.745, 11.987], [7.66, 5.585, 10.72], [5.747, 7.721, 10.275], [11.96, 5.55, 10.087], [10.404, 10.222, 9.777], [2.35, 2.592, 2.108], [2.621, 7.537, 3.03], [6.356, 10.525, 11.346], [12.11, 7.614, 2.004], [7.069, 5.178, 5.666], [6.987, 6.524, 8.068], [9.301, 6.88, 6.63], [10.137, 7.487, 9.222], [7.82, 9.373, 9.366], [8.006, 5.935, 1.406], [0.125, 8.222, 10.792]], "Si": [[8.407, 9.397, 1.09], [2.312, 5.731, 5.629], [3.355, 7.581, 4.608], [1.596, 10.621, 3.805], [8.396, 6.581, 12.007], [5.73, 7.367, 7.144], [7.838, 2.081, 7.061], [9.045, 3.824, 8.032], [11.228, 1.459, 11.012], [5.659, 2.353, 7.892], [8.56, 1.172, 4.998], [10.523, 4.684, 4.639], [11.914, 0.518, 0.959], [3.628, 3.951, 4.939], [9.681, 2.644, 3.575], [3.916, 3.088, 2.722], [1.346, 6.591, 2.384], [2.326, 2.071, 5.951], [9.881, 11.906, 9.905], [9.026, 6.336, 2.892], [5.557, 7.592, 3.627], [0.799, 3.199, 2.622], [6.65, 9.371, 6.218], [4.12, 9.962, 1.378], [4.618, 4.45, 8.959], [1.496, 9.12, 7.366], [6.909, 8.959, 10.746], [0.572, 2.284, 7.617], [5.352, 5.16, 6.103], [0.456, 10.549, 0.455], [8.31, 3.932, 10.324], [7.114, 12.115, 11.245], [4.599, 10.804, 6.456], [0.665, 5.042, 4.048], [0.853, 0.441, 4.869], [2.848, 1.511, 11.005], [2.191, 1.129, 1.123], [12.095, 0.125, 7.037], [2.465, 5.433, 7.977], [10.77, 7.034, 7.605], [2.634, 10.034, 11.745], [4.642, 4.423, 0.865], [3.029, 11.559, 9.974], [3.266, 11.739, 2.585], [9.184, 8.682, 6.571], [7.052, 10.505, 8.28], [8.301, 2.73, 1.615], [11.688, 4.282, 0.891], [11.971, 9.912, 10.444], [7.574, 0.464, 1.599], [11.099, 6.988, 10.559], [0.957, 2.507, 10.021], [4.385, 1.002, 6.237], [12.091, 9.346, 2.407], [2.53, 7.571, 8.807], [6.862, 12.075, 3.731], [11.127, 3.871, 6.962], [10.459, 9.685, 4.791], [9.823, 3.142, 11.98], [8.104, 5.714, 7.019], [4.767, 1.024, 3.827], [1.107, 10.948, 8.71], [6.304, 10.552, 0.986], [6.858, 4.668, 1.826], [9.987, 11.729, 6.054], [4.548, 3.126, 11.003], [8.606, 0.049, 7.947], [6.391, 6.189, 9.659], [2.593, 6.043, 0.355], [6.845, 9.613, 3.904], [8.915, 8.7, 3.267], [3.952, 7.661, 1.855], [9.445, 9.046, 8.934], [4.671, 8.329, 8.981], [11.612, 1.39, 3.164], [9.452, 11.495, 0.712], [6.483, 2.092, 10.182], [4.785, 10.636, 8.755], [2.829, 9.648, 5.541], [0.876, 4.61, 11.151], [7.001, 5.71, 3.996], [0.111, 5.403, 8.351], [1.859, 7.898, 11.002], [11.918, 8.26, 6.025], [10.897, 6.456, 1.421]]}}, "run_times": ["melt and quenches on learned NEPs in LAMMPS, and an anneal on PET-MAD-S 1.6, 6 runs (97 to 104 atoms): 4,519 to 6,346 s each on 4 vCPUs (AMD EPYC, Intel Xeon).", "r²SCAN+rVV10 relaxation in VASP, 6 runs (97 to 104 atoms): 559 to 1,216 s each on 16 vCPUs (AMD EPYC).", "r²SCAN response to a field in VASP, 3 runs (97 to 104 atoms): 2,479 to 4,710 s each on 16 vCPUs (AMD EPYC).", "r²SCAN+rVV10 force constants in VASP, 3 runs (97 to 104 atoms): 716 to 1,549 s each on 16 vCPUs (AMD EPYC).", "r²SCAN+rVV10 elastic constants in VASP, 6 runs (97 to 104 atoms): 712 to 1,656 s each on 16 vCPUs (AMD EPYC, Intel Xeon).", "HSE06 levels in VASP, 4 runs (97 to 104 atoms): 109 to 160 s each on 16 vCPUs (AMD EPYC).", "r²SCAN optical spectrum in VASP, 4 runs (97 to 104 atoms): 328 to 920 s each on 16 vCPUs (AMD EPYC, Intel Xeon).", "r²SCAN response to a field in VASP, with no result: 44 s on 16 vCPUs (Intel Xeon)."]}